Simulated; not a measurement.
{"formula": "Sr2BiSbSe5", "space_group": "Cmc2_1", "property": "electric field gradients and quadrupole couplings", "method": {"name": "r²SCAN+rVV10", "program": "dft", "known_error": "In our tests on 74 crystals, 83 quadrupole couplings of various elements lay typically 10% from the measured ones, and within 25% four times in five, though small ones can be far off."}, "notes": ["The gradients are for atoms at rest. Vzz is the tensor's principal value of largest size. A coupling is the size of eQVzz/h, for the isotope's tabulated quadrupole moment Q (Stone, IAEA, INDC(NDS)-0833, 2021, and for Bi arXiv:2503.19488). A site's number counts its element's sites in the structure's order. The gradients are calculated with harder PAW data than usual, which can change the gradients at elements other than Bi by about a tenth.", "Spin–orbit coupling is left out, which can move the gradients at and beside Bi and Sb. In our tests it moved some heavy elements' by next to nothing, and Bi's in Bi₂Se₃ by over half.", "The remaining notes are on the crystal's structure and ground state.", "Without spin–orbit coupling, the gap in r²SCAN+rVV10 of a compound of Pb, Bi or Po can be far wider than the real one, as it is in PbTe and Bi₂Te₃.", "With spin–orbit coupling a gap in r²SCAN+rVV10 is usually too narrow, so it needn't be nearer the real one than the gap without."], "caution": "Some of these results are doubtful; see the notes after them.", "values": {"sites": {"Sr1": {"Vzz_1e21_V_per_m2": -4.86, "asymmetry": 0.55, "isotope": "87Sr", "quadrupole_coupling_size_MHz": 35.9, "highest_NQR_line_MHz": 5.83}, "Sr2": {"Vzz_1e21_V_per_m2": 2.17, "asymmetry": 0.9, "isotope": "87Sr", "quadrupole_coupling_size_MHz": 16.0, "highest_NQR_line_MHz": 2.49}, "Bi": {"Vzz_1e21_V_per_m2": -10.6, "asymmetry": 0.01, "Vzz_axis": "towards a neighbouring Se", "isotope": "209Bi", "quadrupole_coupling_size_MHz": 108, "highest_NQR_line_MHz": 18.0}, "Sb": {"Vzz_1e21_V_per_m2": -7.59, "asymmetry": 0.14, "isotope": "121Sb", "quadrupole_coupling_size_MHz": 99.6, "highest_NQR_line_MHz": 29.8}, "Se1": {"Vzz_1e21_V_per_m2": -10.2, "asymmetry": 0.22}, "Se2": {"Vzz_1e21_V_per_m2": -19.3, "asymmetry": 0.29}, "Se3": {"Vzz_1e21_V_per_m2": 14.8, "asymmetry": 0.04}, "Se4": {"Vzz_1e21_V_per_m2": 20.4, "asymmetry": 0.15}, "Se5": {"Vzz_1e21_V_per_m2": 14.5, "asymmetry": 0.55}}}, "structure": {"cell": {"a": 4.278, "b": 18.26, "c": 13.35}, "sites": [["Sr", "4a", 0, 0.1019, 0], ["Sr", "4a", 0, 0.1317, 0.3644], ["Bi", "4a", 0, 0.2189, 0.644], ["Sb", "4a", 0, 0.4568, 0.2221], ["Se", "4a", 0, 0.0624, 0.5945], ["Se", "4a", 0, 0.2712, 0.9946], ["Se", "4a", 0, 0.3201, 0.2979], ["Se", "4a", 0, 0.3726, 0.6792], ["Se", "4a", 0, 0.4934, 0.914]], "relaxed_in": "r²SCAN+rVV10", "starting_structure": "a calculated one from the Alexandria database"}, "ground_state": {"method": "r²SCAN+rVV10", "program": "dft", "energy_above_hull_meV_per_atom": 89, "magnetic_order": "none"}, "notes_on_the_results": {"notes": ["Among the atoms of Bi, Vzz lies along 2 different directions.", "By Löwdin's projections, Bi's p orbital along the axis of Vzz holds 0.76 electrons, and the two across it 0.76 each on average. These counts move charge from anions to cations, so they compare only between sites with like neighbours, and to about 0.03 electron. In our tests an imbalance of under 0.2 electron followed the gradient poorly.", "Where the asymmetry is near 1, Vzz's sign and axis say little.", "The remaining notes are on the crystal's structure and ground state.", "Spin–orbit coupling takes the ground state's density of states at the Fermi level from 0.00 to 0.06 per eV per atom."]}, "run_times": {"this_property": ["r²SCAN+rVV10 single point with electric field gradients (18 atoms, 80 k-points, 800 eV cutoff): 40 s on 16 vCPUs (AMD EPYC).", "r²SCAN+rVV10 single point (18 atoms, 80 k-points): 75 s on 16 vCPUs (Intel Xeon).", "Together these used 31 vCPU-minutes."]}}